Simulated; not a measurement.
{"material": "Sr(001) on TiSi-ended Ti₅Si₃(10−11) (Mn₅Si₃ structure)", "family": "metal films on silicides and a germanide", "design": {"metal": "Sr(001)", "substrate": "Ti5Si3(10-11):TiSi"}, "interface": "Sr(001) on TiSi-ended Ti₅Si₃(10−11) (Mn₅Si₃ structure)", "metal_structure": "fcc", "model": "A clean film on a clean face, at 0 K. It is strained to a common cell with at least six of its atoms to a layer, and never to a smaller one or a multiple of that, even where the two lattices match, so it usually meets the face at many different sites. The work of adhesion is the work to part them, or twice the metal's surface energy if that is less. The contact angle follows from it by the Young–Dupré equation.", "method": "r²SCAN+rVV10 with PAW at 450 eV, in the DFT code. The learned potential PET-MAD searched for the face's reconstruction and the film's placing, and DFT relaxed the lowest that it found, with the ceramic's lower half held and the film's outer layers rigid. There is no dipole correction. Each material's crystal and surface energy, and an insulator's band edges, were calculated once beforehand, and aren't among this design's timed runs.", "check_against_measurements": {"summary": "No measurement of wetting was found for these crystals, so the values are unchecked. On insulating oxides and halides, the same method's changes were 0.73 J/m² off, against 0.84 for predicting none.", "properties": {}}, "known_limit": "The work to part is the strained film's, while the metal's surface energy is the unstrained one. The contact angle, the cap on the work of adhesion and any interface energy therefore mix the two, and may be biased where the strain changes the film's area by over 5%, as it does in this cell. The size of that bias wasn't calculated.", "warnings": ["This face's ending names its highest atoms, or an ionic crystal's highest cation, which needn't make up its whole outer plane.", "To fit the cell, the film is strained by over 7% in one direction, far more than a thick film would hold. The work to part is that strained film's, while the metal's surface energy, which sets the contact angle and caps the work of adhesion, is the unstrained one."], "caution": "Some of these results are doubtful; see the notes after them.", "work_of_adhesion_J_per_m2": 0.84, "work_to_part_J_per_m2": 1.74, "work_to_part_before_sides_relax_J_per_m2": 2.0, "work_to_part_by_PET_MAD_J_per_m2": 1.53, "given_back_as_sides_relax_J_per_m2": {"film": 0.19, "ceramic": 0.07}, "contact_angle_degrees": 0, "metal_surface_energy_J_per_m2": 0.42, "ceramic_surface_energy_mean_of_both_faces_J_per_m2": 2.6, "first_layer_above_highest_ceramic_atom_angstrom": 1.92, "first_layer_to_nearest_ceramic_atom": {"Sr–Ti": {"least_angstrom": 3.41, "mean_angstrom": 3.49, "film_atoms": 7, "film_atoms_near_the_least": 7, "near_means_within_angstrom": 0.35}, "Sr–Si": {"least_angstrom": 2.94, "mean_angstrom": 3.06, "film_atoms": 7, "film_atoms_near_the_least": 7, "near_means_within_angstrom": 0.35}}, "in_the_top_angstrom_of_a_cell_of_the_bare_face": "3 Ti and 3 Si", "area_angstrom2": 122.1, "film_principal_strains": [0.028, -0.078], "angle_as_laid_between_film_shortest_in_plane_bond_and_face_shortest_repeat_degrees": 36.4, "k_mesh": [3, 2, 1], "crystals": ["Ti₅Si₃ is indexed in P63/mcm, with a = 7.432 Å, c = 5.100 Å, as DFT relaxed it. It started from the Crystallography Open Database's entry 1541130, which PET-MAD relaxed first."], "structure_relaxed_by_PET_MAD": {"cell_angstrom": [[-5.95, 6.771, 0.0], [-12.077, -6.771, 0.0], [0.0, 0.0, 33.662]], "elements": ["Ti", "Ti", "Ti", "Ti", "Si", "Si", "Ti", "Ti", "Ti", "Ti", "Si", "Si", "Ti", "Ti", "Si", "Si", "Ti", "Ti", "Ti", "Ti", "Si", "Si", "Ti", "Ti", "Ti", "Ti", "Si", "Si", "Ti", "Ti", "Si", "Si", "Ti", "Ti", "Ti", "Ti", "Si", "Si", "Ti", "Ti", "Ti", "Ti", "Si", "Si", "Ti", "Ti", "Si", "Si", "Ti", "Ti", "Ti", "Ti", "Si", "Si", "Ti", "Ti", "Ti", "Ti", "Si", "Si", "Ti", "Ti", "Si", "Si", "Ti", "Ti", "Ti", "Ti", "Si", "Si", "Ti", "Ti", "Ti", "Ti", "Si", "Si", "Ti", "Ti", "Si", "Si", "Ti", "Ti", "Ti", "Ti", "Si", "Si", "Ti", "Ti", "Ti", "Ti", "Si", "Si", "Ti", "Ti", "Si", "Si", "Sr", "Sr", "Sr", "Sr", "Sr", "Sr", "Sr", "Sr", "Sr", "Sr", "Sr", "Sr", "Sr", "Sr", "Sr", "Sr", "Sr", "Sr", "Sr", "Sr", "Sr", "Sr", "Sr", "Sr", "Sr", "Sr", "Sr", "Sr"], "positions_angstrom": [[-3.651, 2.605, 5.5], [-12.665, 2.605, 5.5], [-10.896, -4.0, 5.7], [-7.832, 2.77, 5.7], [-3.85, 0.12, 5.846], [-12.864, 0.12, 5.846], [-1.268, 0.476, 5.846], [-10.282, 0.476, 5.846], [-5.739, 4.661, 6.399], [-8.802, -2.11, 6.399], [-7.718, 0.254, 6.165], [-16.731, 0.254, 6.165], [-14.76, -1.541, 6.44], [-5.746, -1.541, 6.44], [-13.372, -3.731, 6.533], [-10.308, 3.04, 6.533], [-5.732, 1.572, 7.215], [-14.746, 1.572, 7.215], [-11.75, -1.807, 7.283], [-8.686, 4.964, 7.283], [-4.104, 3.46, 7.873], [-7.168, -3.311, 7.873], [-2.686, 1.252, 7.895], [-11.7, 1.252, 7.895], [-11.771, -4.865, 8.243], [-8.707, 1.906, 8.243], [-9.792, -0.498, 8.226], [-6.728, 6.273, 8.226], [-16.212, -0.82, 8.548], [-7.198, -0.82, 8.548], [-13.636, -0.396, 8.6], [-4.622, -0.396, 8.6], [-6.443, 3.924, 9.23], [-9.506, -2.847, 9.23], [-13.966, -2.857, 9.218], [-10.902, 3.914, 9.218], [-6.73, 1.439, 9.786], [-9.794, -5.332, 9.786], [-4.148, 1.856, 9.914], [-13.162, 1.856, 9.914], [-11.693, -0.834, 10.229], [-2.68, -0.834, 10.229], [-1.565, 1.589, 10.231], [-10.578, 1.589, 10.231], [-17.672, -0.161, 10.554], [-8.658, -0.161, 10.554], [-4.212, 4.385, 10.652], [-7.276, -2.386, 10.652], [-11.697, -3.862, 11.235], [-8.645, 2.912, 11.25], [-14.643, -0.526, 11.233], [-5.628, -0.522, 11.232], [-10.043, -1.991, 11.794], [-7.007, 4.788, 11.814], [-5.626, 2.549, 11.886], [-8.669, -4.235, 11.891], [-14.641, -3.551, 12.224], [-11.577, 3.223, 12.242], [-3.695, 0.8, 12.268], [-12.69, 0.786, 12.233], [-1.104, 0.525, 12.6], [-10.1, 0.518, 12.595], [-7.519, 0.939, 12.655], [-10.59, -5.834, 12.649], [-12.346, -1.528, 13.274], [-3.376, -1.507, 13.343], [-4.805, 5.241, 13.219], [-7.842, -1.546, 13.234], [-12.712, -3.99, 13.878], [-9.663, 2.79, 13.919], [-7.102, 3.242, 13.908], [-10.15, -3.54, 13.872], [-5.598, 0.484, 14.284], [-14.588, 0.436, 14.248], [-4.503, 2.902, 14.208], [-7.557, -3.892, 14.24], [-2.593, 1.163, 14.632], [-11.606, 1.134, 14.569], [-10.14, -1.07, 14.712], [-7.096, 5.728, 14.707], [-14.635, -2.493, 15.052], [-5.625, -2.526, 15.194], [-8.46, 0.808, 15.206], [-11.547, -5.943, 15.217], [-12.906, -0.687, 15.842], [-3.98, -0.619, 15.942], [-11.515, -2.887, 16.03], [-8.512, 3.968, 16.082], [-5.332, 4.572, 16.067], [-8.418, -2.289, 16.109], [-6.522, 2.242, 16.197], [-9.522, -4.626, 16.089], [-3.981, 2.144, 16.647], [-12.964, 1.942, 16.653], [-13.489, -4.319, 16.532], [-10.361, 2.268, 16.445], [-10.99, 3.43, 19.106], [-15.68, 2.344, 19.02], [-19.775, 0.084, 18.247], [-24.338, -0.192, 18.057], [-16.487, 6.415, 18.156], [-14.558, -1.787, 18.331], [-18.655, -3.344, 19.077], [-8.568, 1.509, 22.082], [-12.882, 0.626, 21.832], [-17.13, -0.44, 21.979], [-21.368, -1.371, 22.105], [-13.721, 4.51, 22.018], [-18.035, 3.52, 22.044], [-22.123, 2.405, 21.865], [-11.097, 2.996, 25.129], [-15.398, 2.029, 25.129], [-19.698, 1.062, 25.129], [-23.999, 0.094, 25.129], [-16.222, 5.898, 25.129], [-14.573, -1.84, 25.129], [-18.874, -2.808, 25.129], [-8.535, 1.545, 28.162], [-12.835, 0.578, 28.162], [-17.136, -0.389, 28.162], [-21.436, -1.357, 28.162], [-13.66, 4.447, 28.162], [-17.96, 3.48, 28.162], [-22.261, 2.512, 28.162]]}, "structure_relaxed_by_DFT": {"cell_angstrom": [[-5.95, 6.771, 0.0], [-12.077, -6.771, 0.0], [0.0, 0.0, 33.662]], "elements": ["Ti", "Ti", "Ti", "Ti", "Si", "Si", "Ti", "Ti", "Ti", "Ti", "Si", "Si", "Ti", "Ti", "Si", "Si", "Ti", "Ti", "Ti", "Ti", "Si", "Si", "Ti", "Ti", "Ti", "Ti", "Si", "Si", "Ti", "Ti", "Si", "Si", "Ti", "Ti", "Ti", "Ti", "Si", "Si", "Ti", "Ti", "Ti", "Ti", "Si", "Si", "Ti", "Ti", "Si", "Si", "Ti", "Ti", "Ti", "Ti", "Si", "Si", "Ti", "Ti", "Ti", "Ti", "Si", "Si", "Ti", "Ti", "Si", "Si", "Ti", "Ti", "Ti", "Ti", "Si", "Si", "Ti", "Ti", "Ti", "Ti", "Si", "Si", "Ti", "Ti", "Si", "Si", "Ti", "Ti", "Ti", "Ti", "Si", "Si", "Ti", "Ti", "Ti", "Ti", "Si", "Si", "Ti", "Ti", "Si", "Si", "Sr", "Sr", "Sr", "Sr", "Sr", "Sr", "Sr", "Sr", "Sr", "Sr", "Sr", "Sr", "Sr", "Sr", "Sr", "Sr", "Sr", "Sr", "Sr", "Sr", "Sr", "Sr", "Sr", "Sr", "Sr", "Sr", "Sr", "Sr"], "positions_angstrom": [[-3.651, 2.605, 5.5], [-12.665, 2.605, 5.5], [-10.896, -4.0, 5.7], [-7.832, 2.77, 5.7], [-3.85, 0.12, 5.846], [-12.864, 0.12, 5.846], [-1.268, 0.476, 5.846], [-10.282, 0.476, 5.846], [-5.739, 4.661, 6.399], [-8.802, -2.11, 6.399], [-7.718, 0.254, 6.165], [-16.731, 0.254, 6.165], [-14.76, -1.541, 6.44], [-5.746, -1.541, 6.44], [-13.372, -3.731, 6.533], [-10.308, 3.04, 6.533], [-5.732, 1.572, 7.215], [-14.746, 1.572, 7.215], [-11.75, -1.807, 7.283], [-8.686, 4.964, 7.283], [-4.104, 3.46, 7.873], [-7.168, -3.311, 7.873], [-2.686, 1.252, 7.895], [-11.7, 1.252, 7.895], [-11.771, -4.865, 8.243], [-8.707, 1.906, 8.243], [-9.792, -0.498, 8.226], [-6.728, 6.273, 8.226], [-16.212, -0.82, 8.548], [-7.198, -0.82, 8.548], [-13.636, -0.396, 8.6], [-4.622, -0.396, 8.6], [-6.443, 3.924, 9.23], [-9.506, -2.847, 9.23], [-13.966, -2.857, 9.218], [-10.902, 3.914, 9.218], [-6.73, 1.439, 9.786], [-9.794, -5.332, 9.786], [-4.148, 1.856, 9.914], [-13.162, 1.856, 9.914], [-11.693, -0.834, 10.229], [-2.68, -0.834, 10.229], [-1.565, 1.589, 10.231], [-10.578, 1.589, 10.231], [-17.672, -0.161, 10.554], [-8.658, -0.161, 10.554], [-4.212, 4.385, 10.652], [-7.276, -2.386, 10.652], [-11.687, -3.872, 11.23], [-8.632, 2.903, 11.246], [-14.64, -0.528, 11.213], [-5.628, -0.521, 11.217], [-10.044, -1.994, 11.793], [-7.004, 4.785, 11.82], [-5.617, 2.545, 11.879], [-8.663, -4.239, 11.879], [-14.635, -3.559, 12.217], [-11.575, 3.214, 12.236], [-3.692, 0.793, 12.264], [-12.687, 0.776, 12.223], [-1.094, 0.517, 12.592], [-10.089, 0.511, 12.586], [-7.502, 0.92, 12.641], [-10.573, -5.849, 12.638], [-12.338, -1.539, 13.254], [-3.355, -1.518, 13.316], [-4.79, 5.224, 13.2], [-7.837, -1.557, 13.212], [-12.714, -3.989, 13.881], [-9.663, 2.794, 13.917], [-7.091, 3.218, 13.891], [-10.143, -3.555, 13.848], [-5.581, 0.477, 14.259], [-14.574, 0.429, 14.224], [-4.484, 2.882, 14.203], [-7.56, -3.905, 14.234], [-2.577, 1.141, 14.614], [-11.602, 1.127, 14.542], [-10.147, -1.076, 14.715], [-7.079, 5.709, 14.703], [-14.612, -2.511, 15.04], [-5.617, -2.543, 15.147], [-8.449, 0.824, 15.172], [-11.528, -5.943, 15.188], [-12.901, -0.691, 15.837], [-3.972, -0.647, 15.896], [-11.512, -2.897, 16.012], [-8.497, 3.942, 16.071], [-5.286, 4.539, 16.06], [-8.401, -2.312, 16.098], [-6.486, 2.231, 16.176], [-9.495, -4.625, 16.053], [-3.96, 2.115, 16.636], [-12.949, 1.954, 16.638], [-13.463, -4.358, 16.499], [-10.36, 2.256, 16.403], [-10.91, 3.438, 19.079], [-15.73, 2.282, 18.978], [-19.774, 0.04, 18.243], [-24.351, -0.226, 17.997], [-16.469, 6.419, 18.111], [-14.47, -1.893, 18.391], [-18.608, -3.387, 19.078], [-8.554, 1.499, 22.05], [-12.852, 0.626, 21.799], [-17.108, -0.463, 21.941], [-21.359, -1.377, 22.074], [-13.722, 4.497, 21.924], [-18.041, 3.51, 22.007], [-22.084, 2.379, 21.856], [-11.093, 2.99, 25.091], [-15.394, 2.023, 25.091], [-19.695, 1.056, 25.091], [-23.995, 0.089, 25.091], [-16.218, 5.892, 25.091], [-14.569, -1.846, 25.091], [-18.87, -2.813, 25.091], [-8.531, 1.54, 28.124], [-12.831, 0.572, 28.124], [-17.132, -0.395, 28.124], [-21.433, -1.362, 28.124], [-13.656, 4.441, 28.124], [-17.956, 3.474, 28.124], [-22.257, 2.507, 28.124]]}, "work_of_adhesion_is_capped": "The calculated work to part is larger than the metal's own work of cohesion, so the work of adhesion is the latter. The work to part is the interface's, and a margin of under about 0.1 J/m² doesn't settle which would break first.", "notes_on_the_results": {"warnings": ["The first layer's atoms have moved sideways against one another by 0.6 Å in rms, so that layer has turned or rearranged under the rest of the film, and the results are for that structure. In PET-MAD this placing takes 1.53 J/m² to part, against a median of 1.53 for all 16."]}, "run_times": ["search of a film's placings with PET-MAD (124 atoms): 163 s on 16 vCPUs (AMD EPYC).", "r²SCAN+rVV10 relaxation of a slab, 5 runs (28 to 124 atoms): 24 to 326 s each on 16 vCPUs (AMD EPYC, Intel Xeon)."]}